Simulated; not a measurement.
{"formula": "Co2Pt3", "space_group": "I4/mmm", "property": "magnetocrystalline anisotropy and orbital moments", "method": {"name": "r²SCAN with spin–orbit coupling, in the projected form, by second variation, summed by tetrahedra", "program": "dft", "known_error": "On 20 ferromagnetic metals in our tests, given their measured structures and orders, it had the measured easy direction for 16 and the anisotropy constant within a factor of two for 10, but another order can reverse its sign. r²SCAN has no unique form for spins that can tilt. On 60 random magnets with small cells, in the DFT code but with smearing, older PAW data and coarser k-meshes, the spin–orbit part in its multicollinear form, which we trust less, differed from the projected form's by a median of 21%, and had the other sign for 6. In the projected form, second variation came within 10% of self-consistent runs for 56 of the 58 of those that had both."}, "notes": ["The anisotropy field is 2K/M, the magnetic hardness is √(K/μ₀M²), and the bound on the energy product is for a coercivity as large as that field.", "With so heavy an element, second variation can be a third off a self-consistent result.", "The anisotropy is for 0 K, and includes the dipolar energy. We haven't tested the orbital moments against measurements.", "An element's sites are numbered as they come in the structure.", "The remaining notes are on the crystal's structure and ground state.", "r²SCAN puts the magnetic metals Cr, Fe and Co too low in energy beside many of their compounds, so one that has been made can seem unstable, most of all where that element is among its competing phases.", "r²SCAN can give a metal moments that are too large, or that the real one lacks, and can choose the wrong order."], "structure": {"cell": {"a": 2.699, "c": 18.881}, "sites": [["Co", "4e", 0, 0, 0.4016], ["Pt", "2a", 0, 0, 0], ["Pt", "4e", 0, 0, 0.1936]], "relaxed_in": "r²SCAN", "starting_structure": "a calculated one from the Alexandria database"}, "values": {"anisotropy_constant_MJ_per_m3": 1.04, "anisotropy_energy_meV_per_magnetic_atom": 0.22, "easy_axis": "c", "direction_is_clear_of_the_k_point_error": true, "anisotropy_field_T": 3.0, "magnetic_hardness_parameter": 1.29, "bound_on_the_energy_product_kJ_per_m3": 156, "spin_magnetisation_T": 0.89, "orbital_moments_μB": {"spins along c": {"Co": 0.099, "Pt1": 0.085, "Pt2": 0.067}, "spins along a": {"Co": 0.057, "Pt1": 0.089, "Pt2": 0.07}}}, "ground_state": {"method": "r²SCAN", "program": "dft", "energy_above_hull_meV_per_atom": 1, "magnetic_order": "ferromagnetic"}, "notes_on_the_results": {"notes": ["Spin–orbit coupling is added to the collinear state by second variation. In r²SCAN the spin moments within atomic spheres are Co 2.23, Pt1 0.38, Pt2 0.33 μB. The magnetic atoms are taken to be those of Co.", "The easy axis is c. Spins at right angles to it, along a, cost 0.224 meV per magnetic atom more, so K = 1.04 MJ/m³, to within about 0.20 from the k-points and how they are summed.", "In meV per magnetic atom, the energy along a less that along c is made of +0.281 from spin–orbit coupling in second variation with smearing, −0.029 from removing the smearing and −0.028 from the dipolar fields between the atoms (without a sample's shape). Half the change in each element's spin–orbit energy is Co +0.198, Pt +0.204. That splits what two elements cause together equally between them, and would add up to the first part if second order were exact. Here the shares add up to +0.402, which is far from it, so they are at best a rough guide to which element causes the anisotropy.", "Orbital moments are means over a site's atoms, projected on orthogonalised (Löwdin) atomic orbitals, in second variation, and positive where parallel to the atom's spin.", "The dipolar part is summed over the spin density of the run without spin–orbit coupling. It leaves out each atom's field on itself, taking an atom to be all the points that lie nearest to it.", "In its projected form, r²SCAN sees the spin density only along the direction that is being tested, so a tilt of the spins away from that direction has no exchange field.", "The finest k-mesh has 18,225 points. The directions' energies are summed on it by tetrahedra, which have no smearing but converge more slowly with the k-mesh. The density, the spin and orbital moments and the elements' shares have a Gaussian smearing of 0.1 eV. The PAW data and the cutoff, of 627 eV, are the defaults of the DFT code."]}, "run_times": {"this_property": ["r²SCAN single point (5 atoms, 675 k-points, spin-polarised): 17 s on 4 vCPUs (Intel Xeon).", "NumPy and SciPy, dipolar sum over the spin density: 2 s on 4 vCPUs (Intel Xeon).", "r²SCAN single point with force-theorem magnetic anisotropy, continued from the converged state, 2 runs (5 atoms, 675 k-points, spin-polarised): 1.9 min (5,400-point k-mesh for the non-self-consistent bands) and 3.8 min (18,225-point k-mesh for the non-self-consistent bands) on 4 vCPUs (Intel Xeon).", "Together these used 24 vCPU-minutes."]}}